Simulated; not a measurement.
{"formula": "HfNi3", "space_group": "R-3m", "property": "electric field gradients and quadrupole couplings", "method": {"name": "r²SCAN", "program": "our DFT code", "known_error": "In our tests on 74 crystals, 83 quadrupole couplings of various elements lay typically 10% from the measured ones, and within 25% four times in five, though small ones can be far off."}, "notes": ["The gradients are for atoms at rest. Vzz is the tensor's principal value of largest size. A coupling is the size of eQVzz/h, for the isotope's tabulated quadrupole moment Q (Stone, IAEA, INDC(NDS)-0833, 2021). A site's number counts its element's sites in the structure's order.", "Spin–orbit coupling is left out, which can move the gradients at and beside Hf. In our tests it moved some heavy elements' by next to nothing, and Bi's in Bi₂Se₃ by over half."], "caution": "Some of these results are doubtful; see the notes after them.", "structure": {"cell": {"a": 5.235, "c": 19.082}, "sites": [["Hf", "3a", 0, 0, 0], ["Hf", "6c", 0, 0, 0.2185], ["Ni", "9e", 0.5, 0, 0], ["Ni", "18h", 0.1551, 0.8449, 0.5567]], "relaxed_in": "r²SCAN", "starting_structure": "a calculated one from the Materials Project"}, "values": {"sites": {"Hf1": {"Vzz_1e21_V_per_m2": -6.18, "asymmetry": 0.0, "Vzz_axis": "along c", "isotope": "177Hf", "quadrupole_coupling_size_MHz": 504, "highest_NQR_line_MHz": 108}, "Hf2": {"Vzz_1e21_V_per_m2": -3.43, "asymmetry": 0.0, "Vzz_axis": "along c", "isotope": "177Hf", "quadrupole_coupling_size_MHz": 280, "highest_NQR_line_MHz": 59.9}, "Ni1": {"Vzz_1e21_V_per_m2": -3.75, "asymmetry": 0.67, "isotope": "61Ni", "quadrupole_coupling_size_MHz": 14.7, "highest_NQR_line_MHz": 7.88}, "Ni2": {"Vzz_1e21_V_per_m2": -2.79, "asymmetry": 0.83, "isotope": "61Ni", "quadrupole_coupling_size_MHz": 10.9, "highest_NQR_line_MHz": 6.07}}}, "ground_state": {"method": "r²SCAN", "program": "our DFT code", "energy_above_hull_meV_per_atom": 0, "magnetic_order": "none"}, "notes_on_the_results": {"notes": ["The gradient at Ni1 and Ni2 is less sure than the known error says. In our repeats of gradients over 0.3 × 10²¹ V/m² that passed our other checks, our DFT code's and VASP's sizes differed by over a quarter at 17 of 48 sites of Ni and 12 of 44 of Ir, against 4% of all others.", "At Ni1 and Ni2, a coarser mesh of k-points may change the gradient by up to a quarter, or by 0.04 × 10²¹ V/m² where it is small.", "Where the asymmetry is near 1, Vzz's sign and axis say little."]}, "run_times": {"this_property": ["Our DFT code, r²SCAN single point with electric field gradients (12 atoms, 1,600 k-points): 20 s on 16 vCPUs (AMD EPYC).", "Our DFT code, r²SCAN single point with electric field gradients (12 atoms, 675 k-points): 30 s on 4 vCPUs (AMD EPYC).", "Together these used 7.3 vCPU-minutes."]}}